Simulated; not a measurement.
{"formula": "MgAu5", "space_group": "P-62m", "property": "plasma frequency and Fermi velocity", "method": {"name": "r²SCAN", "program": "The DFT code and BoltzTraP2 26.3.1", "known_error": "In our tests on 28 metals, its plasma frequencies missed the measured ones by 13% in the median and were mostly too high, most of all in the magnets Fe and FeSn, at 1.7 and 2.6 times the measured."}, "notes": ["BoltzTraP2 interpolated the bands from 168 irreducible k-points. The sums over the Fermi surface are at 300 K, without spin–orbit coupling. The plasma frequency is Drude's, unscreened. All electrons are taken to have one mean free path λ, which isn't calculated. Correlations that make electrons heavier are left out."], "caution": "The crystal's structure or ground state is in some doubt; see the notes after the results.", "values": {"plasma_frequency_eV": 7.58, "rms_fermi_velocity_1e5_m_per_s": 12.0, "resistivity_times_mean_free_path_1e-16_ohm_m2": 10.6, "lowest_plasma_frequency_eV": 7.23, "highest_plasma_frequency_eV": 8.24, "resistivity_times_mean_free_path_along_best_axis_1e-16_ohm_m2": 9.23, "resistivity_times_mean_free_path_along_worst_axis_1e-16_ohm_m2": 11.4}, "structure": {"cell": {"a": 5.039, "c": 4.759}, "sites": [["Mg", "1a", 0, 0, 0], ["Au", "2c", "1/3", "2/3", 0], ["Au", "3g", 0.3285, 0, 0.5]], "relaxed_in": "r²SCAN", "starting_structure": "a calculated one from the Materials Project"}, "ground_state": {"method": "r²SCAN", "program": "dft", "energy_above_hull_meV_per_atom": 20, "magnetic_order": "none"}, "notes_on_the_results": {"notes": ["The plasma frequency is 7.23 eV in the ab plane and 8.24 along c, with a root mean square of 7.58. On their own k-mesh, these sums have 0.27 states per eV and atom at the Fermi level.", "The resistivity times λ is 11.4 × 10⁻¹⁶ Ω m² in the ab plane and 9.23 along c, with a harmonic mean of 10.6.", "The remaining notes are on the crystal's structure and ground state.", "Another structure of this formula, one from Alexandria in space group Cmmm, lies 16 meV per atom below the crystal."]}, "run_times": {"this_property": ["r²SCAN single point with band energies, 3 runs (6 atoms, 8×8×8 k-mesh): from 22 s (bands at 72 k-points) to 60 s (bands at 320 k-points) on 4 vCPUs (Intel Xeon), summing to 1.9 min.", "BoltzTraP2, band interpolation and Boltzmann transport, 2 runs (6 atoms, 5 bands): 9 s (72 irreducible k-points) and 9 s (168 irreducible k-points) on 4 vCPUs (Intel Xeon).", "Together these used 8.9 vCPU-minutes."]}}